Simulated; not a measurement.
{"formula": "La6RhCl11", "space_group": "C2/m", "property": "band gap", "method": {"name": "HSE06, without phonons or spin–orbit coupling, but for the values that name the coupling", "program": "dft", "known_error": "In our tests on 13 compounds of Ru, Rh or Os without moments, to which it gave under 2.3 eV, HSE06's gap was always wider than the measured one, by 0.35 eV on average."}, "notes": ["HSE06's band edges were sought on its k-mesh, at points where the ground state's bands lie at or near their edges, and where its own levels pointed to a narrower gap. So a place that symmetry doesn't fix is usually taken from those bands, and is only rough.", "Coordinates of k are in the reciprocal axes of the conventional cell."], "values": {"band_gap_eV": 1.3, "gap_type": "indirect", "valence_top_at": "zone-boundary point k = (0, 0, 0.5)", "conduction_bottom_at": "near k = (0.46, 0.06, 0.23)", "least_direct_gap_eV": 1.41, "least_direct_gap_at": "near k = (0.63, 0.01, −0.35)", "band_gap_with_spin_orbit_eV": 1.3}, "structure": {"cell": {"a": 10.44, "b": 12.926, "c": 7.434, "beta": 95.22}, "sites": [["La", "4i", 0.1911, 0, 0.235], ["La", "8j", 0.141, 0.1573, 0.7665], ["Rh", "2a", 0, 0, 0], ["Cl", "2c", 0, 0, 0.5], ["Cl", "4i", 0.311, 0, 0.632], ["Cl", "8j", 0.1224, 0.2188, 0.362], ["Cl", "8j", 0.151, 0.3564, 0.944]], "relaxed_in": "r²SCAN+rVV10", "starting_structure": "a guess, made by putting other elements into another crystal's structure, and relaxing or resizing it with learned potentials"}, "ground_state": {"method": "r²SCAN+rVV10", "program": "dft", "energy_above_hull_meV_per_atom": 0, "band_gap_eV": 0.8, "magnetic_order": "none"}, "notes_on_the_results": {"notes": ["Spin–orbit coupling doesn't change the gap in r²SCAN on this structure, and so is taken not to change HSE06's."]}, "run_times": {"this_property": ["HSE06 single point with band energies (18 atoms, 36 k-points, bands at 8 k-points): 50 s on 32 vCPUs (Intel Xeon).", "HSE06 single point (18 atoms, 36 k-points): 46 s on 32 vCPUs (Intel Xeon).", "r²SCAN single point (18 atoms, 24 k-points): 15 s on 4 vCPUs (Intel Xeon).", "r²SCAN single point (18 atoms, 80 k-points): 7 s on 16 vCPUs (AMD EPYC).", "r²SCAN single point with band energies, 2 runs (18 atoms, 48 k-points): 25 s (bands at 102 k-points) and 45 s (bands at 70 k-points) on 16 vCPUs (Intel Xeon).", "r²SCAN+SOC single point with band energies (18 atoms, 36 k-points, with a search for the band edges over many further k-points): 48 s on 16 vCPUs (Intel Xeon).", "Together these used 86 vCPU-minutes.", "Of these, the runs added for a study of the band edges with spin–orbit coupling (methods run: r²SCAN, r²SCAN+SOC) used 34 vCPU-minutes.", "A calculation may also rest on runs that weren't added for it."]}}